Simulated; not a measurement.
{"formula": "ZrS3", "space_group": "P2_1/m", "property": "the optical frequencies, with the atoms that move in each", "method": {"name": "lattice dynamics at Γ, starting from the crystal as relaxed in OFR2", "program": "VASP 6.6.1", "run_in": "OFR2", "as_run": ["VASP calculated the vibrations at Γ from displacements in OFR2, for the relaxed crystal."], "in_general": "The harmonic frequencies at the zone centre of the primitive cell are calculated in the ground state's own method and magnetic order, for a metal or an insulator. They leave out the longitudinal shift, anharmonicity and the rest of the zone, so they can't show that a crystal is stable. Against 15 or more crystals' measurements, r²SCAN's and HSE06's highest frequency was typically 2 or 3% off, more if soft. Our DFT code gives the force constants, or VASP the forces on displaced atoms, from which our own scripts take them. The scripts impose the crystal's symmetry and the acoustic sum rule, and find the modes."}, "notes": ["VASP calculated the vibrations at Γ from displacements in OFR2, for the relaxed crystal."], "structure": {"cell": {"a": 5.126, "b": 3.623, "c": 9.077, "beta": 98.17}, "sites": [["Zr", "2e", 0.2097, 0.25, 0.3461], ["S", "2e", 0.0372, 0.25, 0.8274], ["S", "2e", 0.6311, 0.25, 0.8279], ["S", "2e", 0.7358, 0.25, 0.4458]], "relaxed_in": "OFR2", "starting_structure": "a calculated one from the Materials Project"}, "values": {"lowest_optical_vibration_at_Γ_in_cm⁻¹": 80, "highest_vibration_at_Γ_without_the_longitudinal_shift_in_cm⁻¹": 516}, "notes_on_the_results": {"notes": ["Optical vibrations at Γ in cm⁻¹, each with the element that has the largest share of its kinetic energy: 80 (79% S), 94 (52% Zr), 96 (90% S), 116 (53% S), 135 (100% S), 139 (100% S), 144 (50% Zr), 215 (99% S), 228 (100% S), 234 (100% S), 238 (53% S), 244 (51% Zr), 269 (77% S), 273 (78% S), 278 (73% S), 298 (59% S), 316 (79% S), 318 (90% S), 346 (72% S), 512 (99% S), 516 (99% S). In a polar crystal these are the transverse frequencies.", "Each element's frequency in cm⁻¹, if one of its atoms moved in every primitive cell, all in step, with the other atoms held, as a root mean square over sites and directions: Zr 201 and S 267. That leaves out the forces between an atom and its own copies, the nearest 3.6 Å away, so an atom that moved alone could be far faster. The root mean square of all the frequencies at Γ, with the three acoustic ones as zero, is 252 cm⁻¹."]}, "run_times": {"this_calculation": ["VASP, OFR2 forces in one displaced cell for Γ phonons, 16 runs (8 atoms, 150 k-points): 11 to 38 min each on 16 vCPUs, summing to 5.3 h."]}}